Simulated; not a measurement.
{"compound": "Mo(C8H11N)(CO)3", "formula": "C11H11MoNO3", "g_per_mol": 301.2, "ligands_with_charges_guessed_from_their_bond_lengths": {"C8H11N": "CN(C)c1ccccc1, bound by 6 C in the start", "CO": "[C-]#[O+], bound by 1 C in the start"}, "crystal": "This packing is hypothetical. The start is the measured structure of Cr(C8H11N)(CO)3 (at 100 K, Zeller and Hunter, 2005, doi:10.1107/S1600536804031484; COD 2204834), with its Cr replaced by Mo. A real crystal of the compound, if there is one, may pack or join in another way, which would probably make it less volatile. As it's used here, it's in P-1 and is made of molecules, with 4 C11H11MoNO3 in a primitive cell.", "method": "Plane-wave PAW DFT in VASP 6.6.1, at 520 eV, without spin–orbit coupling. rev-vdW-DF2 relaxed the crystal, with its cell and in its starting symmetry unless a mode at Γ proved clearly unstable, and the free molecule. r²SCAN-D4, r²SCAN+rVV10 and, in all but the dearest crystals, PBE0-D4 are single points on those structures. The compound is taken to stay this crystal and to evaporate whole: melting, other crystal forms, the loss of a ligand and decomposition weren't calculated, so a value doesn't show that it can be sublimed. Each molecule is in a cube that keeps it over 9 Å from its images, with a dipole correction. The crystal's k-mesh is 2×2×2 for its energies, in a primitive cell of 7.3×12.7×14.1 Å, and repeats over at least 10.5 Å for its relaxation. PBE0's exact exchange is cut off at 7 Å in both phases. No larger or smaller molecule was tried in the vapour. Its vibrations weren't calculated, so it has no vapour pressure, and the crystal's stability is untested.", "known_errors": ["In a check against measurements, rev-vdW-DF2 met our marks for enthalpies and temperatures, but missed our mark for changes between like compounds. They're mostly halides, carbonyls, cyclopentadienyls and β-diketonates, with no amide or alkoxide. Some vibrations, single points and gases' shapes were redone after its first scores.", "On 69 measured crystals the enthalpy's mean error was 13% in rev-vdW-DF2, 13% in r²SCAN-D4, 19% in r²SCAN+rVV10 and 11% in PBE0-D4, with biases of +8%, +3%, +17% and +3%. Part of that is the measurements', as two of one compound differ by 13% on average, in the 39 that have several. In rev-vdW-DF2 the change between 92 like pairs was off by 14 kJ/mol (81% of its mean size), with the right sign in 40 of the 53 changes of 10 kJ/mol or more.", "On 29, the kelvins at which a measured pressure is reached were off by 8%, 12%, 8% and 12%, in that order of methods, and the pressures by a mean 1.0, 1.6, 1.0 and 1.7 powers of ten. For the 16 metal-organics, hypothetical packings included, log10 of the calculated pressure over the measured one averaged +1.2, +1.9, +0.1 and +2.4, and 9 M(acac)3's entropies of sublimation were 12 to 20% too high, which r²SCAN+rVV10's high enthalpies offset.", "Hypothetical packings were off by 24% in 25 enthalpies and 15% in 6 temperatures, in rev-vdW-DF2. The worst temperature, ZrBr4's, was off by -44%.", "A second DFT program, our DFT code, repeated 44 early crystals' static energies on the same structures. It differed by a mean 1.5% in r²SCAN+rVV10, but was always lower in rev-vdW-DF2: by 4 to 7% for compounds with carbon, and by up to 18% for halides.", "In small crystals, 680 eV (six tested) or finer grids (five) moved the static energies by 0.6% at most. Another 3 Å on the least vacuum and the mesh's least repeat (eleven) moved them by up to 0.3%, or 2% in SbI3. A larger cell for the vibrations moved six crystals' entropies by up to 1.6%, and their lowest optical modes by up to 7%, but in 39 whose first cell had forces of over 0.04 eV/Å it moved the entropy by up to 6%, and in 17 of those a low mode by 10 to 58%. ", "For a random 30 early molecules of over 35 atoms, a longer search of the gas's shapes, from another seed, gained at most 0.6 kJ/mol (0.3% of the static energy). "], "spin": {"net_unpaired_electrons": "0", "about": "No other spin of the crystal's own molecule was calculated."}, "sublimation": [{"change": "Mo(C8H11N)(CO)3, crystal → Mo(C8H11N)(CO)3, gas", "static_energy_kJ_per_mol": {"rev-vdW-DF2": 126.8, "r²SCAN-D4": 122.4, "r²SCAN+rVV10": 135.9, "PBE0-D4": 117.9, "range": "18.0 kJ/mol, 14% of their mean size"}, "enthalpy_at_298_K_kJ_per_mol_guessed_as_2RT_less": {"rev-vdW-DF2": 121.9, "r²SCAN-D4": 117.5, "r²SCAN+rVV10": 130.9, "PBE0-D4": 113.0, "range": "17.9 kJ/mol, 15% of their mean size"}}], "parts_of_the_first_static_energy_kJ_per_mol": {"parting_the_rigid_molecules_in_rev-vdW-DF2": 132.5, "their_relaxing_in_the_gas_in_rev-vdW-DF2": -5.6, "the_D4_term_of_r²SCAN-D4": 56.2, "the_D4_term_of_PBE0-D4": 94.8}, "in_rev-vdW-DF2": {"mean_bonds_Å": {"relaxed_crystal": {"Mo–C": 2.265}, "gas": {"Mo–C": 2.25}}, "crystal": {"density_g_per_cm3": 1.753, "short_contacts_between_molecules_Å": {"O···H": 2.3, "C···H": 2.64, "O···C": 2.99, "Mo···C": 4.29}, "space_group": "P-1", "hall_symbol": "-P 1", "cell_Å_and_degrees": [7.317, 12.666, 14.08, 115.436, 90.316, 102.877], "fractional_sites": "Mo 0.7123 0.5967 0.3254; Mo 0.6238 0.9311 0.7431; O 0.3557 0.4540 0.3797; O 0.4847 0.7870 0.3507; O 0.5686 0.4500 0.0828; O 0.9048 0.8049 0.7946; O 0.9331 0.0171 0.6216; O 0.7967 0.1634 0.9528; N 0.1285 0.5452 0.1917; N 0.2407 0.0628 0.8558; C 0.4881 0.5065 0.3560; C 0.5679 0.7129 0.3386; C 0.6199 0.5063 0.1741; C 0.1675 0.6193 0.1348; C 0.1105 0.4159 0.1310; C 0.9108 0.6793 0.4882; C 0.9716 0.7541 0.4376; C 0.9052 0.5548 0.4315; C 0.0360 0.7086 0.3366; C 0.9709 0.5078 0.3310; C 0.0510 0.5863 0.2841; C 0.8007 0.8546 0.7763; C 0.8170 0.9853 0.6683; C 0.7347 0.0766 0.8724; C 0.2555 0.1738 0.8447; C 0.2343 0.0747 0.9633; C 0.3929 0.7608 0.6168; C 0.3839 0.8620 0.6002; C 0.3671 0.7680 0.7191; C 0.3409 0.9652 0.6805; C 0.3245 0.8702 0.8004; C 0.2974 0.9688 0.7808; H 0.0355 0.6305 0.1058; H 0.2422 0.5756 0.0670; H 0.2583 0.7091 0.1859; H 0.1639 0.3788 0.1799; H 0.1967 0.4025 0.0652; H 0.9624 0.3658 0.0989; H 0.8611 0.7144 0.5661; H 0.9698 0.8491 0.4762; H 0.8478 0.4939 0.4660; H 0.0827 0.7706 0.3020; H 0.9682 0.4123 0.2918; H 0.4032 0.2284 0.8619; H 0.1704 0.2270 0.9011; H 0.1991 0.1542 0.7649; H 0.1524 0.9906 0.9631; H 0.1642 0.1463 0.0079; H 0.3775 0.0984 0.0045; H 0.4276 0.6821 0.5545; H 0.4111 0.8617 0.5239; H 0.3815 0.6937 0.7362; H 0.3381 0.0408 0.6634; H 0.3043 0.8706 0.8770"}, "gas": {"Mo(C8H11N)(CO)3": {"search": "The learned potential OrbMol-v2 relaxed 32 shaken starts, with any groups turned, and no other isomer tried. DFT relaxed the shape that it has in the crystal's start, and the potential's lowest. They ended within 0.3 kJ/mol. One ring was then turned halfway to its next atom and it was relaxed again, which gained under 0.3 kJ/mol, if anything.", "ligand_atoms_at_bonding_distance": "Mo has 9 C", "dipole_D": 7.86, "structure_Å": "Mo 0.288 0.524 0.119; O -2.805 0.831 -0.297; O 0.142 2.469 2.575; O 0.768 3.082 -1.630; N -1.229 -2.592 -0.561; C -1.643 0.766 -0.133; C 0.182 1.748 1.651; C 0.573 2.131 -0.973; C -1.792 -2.526 -1.905; C -2.155 -2.880 0.529; C 2.411 -0.545 0.280; C 1.935 -0.667 -1.048; C 1.581 -1.014 1.327; C 0.716 -1.331 -1.341; C 0.358 -1.681 1.062; C -0.078 -1.900 -0.289; H -2.081 -1.494 -2.182; H -2.684 -3.161 -1.944; H -1.077 -2.909 -2.647; H -1.666 -3.485 1.306; H -2.993 -3.464 0.132; H -2.553 -1.956 0.988; H 3.354 -0.044 0.493; H 2.519 -0.259 -1.874; H 1.888 -0.877 2.365; H 0.399 -1.407 -2.377; H -0.238 -2.031 1.900"}}}, "run_times": ["r²SCAN single point on a molecule, to choose its spin, in VASP (27 atoms): 84 s on 16 vCPUs (AMD EPYC).", "rev-vdW-DF2 relaxation of a crystal and its cell in VASP (108 atoms): 2,612 s on 16 vCPUs (AMD EPYC).", "single points on a crystal, up to r²SCAN+rVV10, in VASP (108 atoms): 1,225 s on 16 vCPUs (AMD EPYC).", "single points on a crystal, up to PBE0, in VASP (108 atoms): 7,170 s on 32 vCPUs (AMD EPYC).", "rev-vdW-DF2 single point on a molecule in its crystal's shape, in VASP, 2 runs (27 atoms): 88 to 90 s each on 16 vCPUs (AMD EPYC, Intel Xeon).", "a search of a molecule's shapes, with the learned potential OrbMol-v2 (27 atoms): 107 s on 8 vCPUs (Intel Xeon).", "rev-vdW-DF2 relaxation of a molecule in VASP, 3 runs (27 atoms): 1,215 to 1,542 s each on 16 vCPUs (AMD EPYC, Intel Xeon).", "single points on a molecule, up to r²SCAN+rVV10, in VASP (27 atoms): 316 s on 16 vCPUs (AMD EPYC).", "single points on a molecule, up to PBE0, in VASP (27 atoms): 171 s on 16 vCPUs (AMD EPYC)."]}